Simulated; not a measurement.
{"formula": "CsCl", "space_group": "Pm-3m", "property": "the gap's shift by zero-point motion and by warming, and its slope", "method": {"name": "the gap with temperature, starting from the crystal as relaxed in r²SCAN+rVV10", "program": "VASP 6.6.1; our DFT code; the learned potential PET-OMAD; the learned potential PET-MAD", "settings": {"functional": "r2SCAN"}, "run_in": "r²SCAN", "in_general": "Second-order perturbation theory (Allen, Heine and Cardona, non-adiabatic) shifts the ground state's band edges by PBEsol's or r²SCAN's harmonic phonons, corrected for long polar waves. Thermal expansion comes from a learned potential, which relaxes the crystal itself, and its effect from the ground state's method. Anharmonicity, spin–orbit coupling and excitons are omitted. PBE's zero-point shifts mostly lie within 25% of measured ones (Miglio and others, 2020), and slopes are usually too gentle. A run that names no functional takes r²SCAN where the tool allows that for the crystal, and otherwise PBEsol. In our tests on 15 crystals, r²SCAN's zero-point shifts were 40% over measured ones at the median. PBEsol's shifts are ABINIT's or Quantum ESPRESSO 7.5's, with our own pseudopotentials. r²SCAN's are VASP's, from displaced supercells. Our scripts join the sums and work out α, the expansion, supercells' force constants and, outside ABINIT, the longest waves."}, "caution": "Some of these results are doubtful; see the notes after them.", "values": {"zero-point_shift_of_the_gap_with_r²SCAN's_phonons_in_meV": null, "shift_of_the_gap_at_300_K_from_the_static_crystal's_with_r²SCAN's_phonons_in_meV": null, "change_of_the_gap_with_temperature_near_300_K_with_r²SCAN's_phonons_in_meV/K": null, "change_of_the_gap_with_temperature_near_300_K_at_a_fixed_lattice_with_r²SCAN's_phonons_in_meV/K": -1.037, "zero-point_shift_of_the_gap_at_a_fixed_lattice_with_r²SCAN's_phonons_in_meV": -226, "shift_of_the_gap_at_300_K_at_a_fixed_lattice_with_r²SCAN's_phonons_in_meV": -447, "band_gap_at_300_K_with_r²SCAN's_phonons_in_eV": null, "Fröhlich_coupling_α_of_the_more_strongly_coupled_carrier_with_r²SCAN's_phonons": 7.9}, "structure": {"cell": {"a": 4.085}, "sites": [["Cs", "1a", 0, 0, 0], ["Cl", "1b", 0.5, 0.5, 0.5]], "relaxed_in": "r²SCAN+rVV10", "starting_structure": "a measured one from the Crystallography Open Database"}, "notes_on_the_results": {"notes": ["The gap with temperature, by the non-adiabatic theory of Allen, Heine and Cardona in VASP, with r²SCAN's electrons and harmonic phonons in the ground state's own cell. Between the ground state's band edges this calculation has a gap of 5.88 eV.", "At a fixed lattice, zero-point motion moves the valence edge (at Γ) by +155 meV and the conduction edge (at Γ) by −71, and so the gap by −226. At 300 K these are +341, −106 and −447 meV.", "For comparison, the long-range field of polar phonons alone would bind a hole by 164 meV (α = 7.9, with ⟨√m⟩² = 2.3 electron masses), and an electron by 85 meV (α = 4.1, with ⟨√m⟩² = 0.61 electron masses). That is Fröhlich's αħω, with ε∞ = 2.8, ε₀ = 6.4 and a mean polar phonon of 21 meV. The Born charges and ε∞ are by perturbation theory in our DFT code, with r²SCAN.", "The phonons' mean energy is 11 meV. The atoms' root mean square displacements along one axis at 0 and 300 K are, in pm: Cl 6.6 and 14.6; Cs 4.8 and 14.6.", "The thermal expansion is by the quasi-harmonic approximation to first order, in the learned potential PET-OMAD, on a structure that the potential relaxed and DFT didn't. Put on the ground state's own cell, it changes the volume by +0.89% at 0 K and +5.09% at 300 K. In r²SCAN+rVV10 that moves the gap by +9 and +46 meV, with a slope of −0.702 meV/K near 300 K. A second learned potential, PET-MAD, gives its own expansion, likewise of a structure that it relaxed, by which the gap in r²SCAN+rVV10 moves by +6 and +28 meV, with a slope of +0.006 meV/K. The two potentials differ too much for either to be trusted.", "At a fixed lattice, the gap changes by −1.037 meV/K near 300 K. With the expansion's +9 and +46 meV, its shifts at 0 and 300 K would be −217 and −401 meV, with a slope of −1.739 meV/K, but those totals count as no value.", "The phonons were calculated in one supercell, of 54 atoms and with one wave vector for its electrons, and interpolated to a mesh of 28×28×28, with a correction for longer polar waves. Halving that mesh moves the shifts at 0 and 300 K by 19 and 5 meV, and the slope by 0.12 meV/K. A hole couples so strongly that it may well trap itself, which this theory leaves out. The sum's broadening, of 20 meV, makes the polar phonons' part of the slope a tenth or two too steep."]}, "run_times": {"this_calculation": ["Our DFT code, r²SCAN single point (2 atoms, 128 k-points): 3 s on 4 vCPUs (Intel Xeon).", "Our DFT code, r²SCAN DFPT permittivity and Born charges with their ground state (2 atoms, 128 k-points, 128-point k-mesh for the field's response in a reduced basis): 45 s on 4 vCPUs (Intel Xeon).", "The learned potential PET-OMAD, relaxation, and quasi-harmonic phonons in supercells (2-atom unit cell): 25 s on 4 vCPUs (AMD EPYC).", "Our DFT code, r²SCAN+rVV10 single point, 7 runs (2 atoms, 9×9×9 k-mesh): 2 to 7 s each on 4 vCPUs, summing to 24 s.", "Our DFT code, r²SCAN+rVV10 single point with band energies, 10 runs (2 atoms, 128 k-points): from 1 s (bands at 19 k-points) to 5 s (bands at 28 k-points) on 4 vCPUs, summing to 18 s.", "The learned potential PET-MAD, relaxation, and quasi-harmonic phonons in supercells (2-atom unit cell): 34 s on 4 vCPUs (AMD EPYC)."]}}